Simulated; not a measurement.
{"formula": "MoAuAl2", "space_group": "P4/mmm", "property": "orbital make-up of the electronic states", "method": {"name": "r²SCAN, with Löwdin's projections of the states", "program": "our DFT code", "known_error": "In our tests on 61 crystals, our DFT code and VASP agreed within 0.05 eV on a centre and 1 point on a share nine times in ten, but another choice of orbitals often changes a share by 10 to 60% of itself, and typically moves a centre by 0.1 eV, or by 0.3 for an early metal's d and 0.7 for a metal's p."}, "notes": ["Our DFT code projects the states on free atoms' orbitals, made orthogonal by Löwdin's method, and our own script averages over energy, so counts and shares are approximate.", "A shell's centre is the mean energy of the middle 80% of its filled states, over all its element's atoms, and its marks are the means around their 10% and 90% points. Its count includes its share of the bonds, so a formally empty shell has one too.", "Energies are from the Fermi level, and states are counted down to −12 eV, or −17 for Mo 4d and Al 3p. A shell may have gaps between its marks, so its centre is a mean and needn't be a level. Weight in a distant band can pull a mark far out, and the centre too.", "Densities of states are of both spins, and are converged to about 5%, except beside narrow peaks and in dips. Those at the Fermi level are averaged over about 0.1 eV, so beside a steep edge they take in its tail.", "The rest of the states lies in shells that aren't named, such as most elements' outer s, or in no orbital, as between the atoms. Most metals' empty p shells aren't projected on, so their neighbours' counts and shares take in part of that weight.", "These states are calculated without spin–orbit coupling, which would split Au 5d.", "The remaining notes are on the crystal's structure and ground state.", "r²SCAN can give a metal moments that are too large, or that the real one lacks, and can choose the wrong order."], "values": {"filled_shells": {"Mo 4d": {"electrons_per_atom": 5.8, "centre_eV": -2.13, "lower_mark_eV": -5.7, "upper_mark_eV": -0.4}, "Au 5d": {"electrons_per_atom": 9.5, "centre_eV": -6.04, "lower_mark_eV": -7.3, "upper_mark_eV": -3.6}, "Al 3p": {"electrons_per_atom": 2.2, "centre_eV": -4.34, "lower_mark_eV": -8.4, "upper_mark_eV": -1.3}}, "states_at_the_fermi_level_per_eV_per_atom": 0.26, "mean_states_per_eV_per_atom_in_ranges_from_the_fermi_level": {"−1.5 to 0 eV": 0.5, "−0.3 to 0 eV": 0.37, "0 to 0.3 eV": 0.21, "0 to 1.5 eV": 0.37}, "shares_at_the_fermi_level_percent": {"Mo 4d": 63, "Al 3p": 23, "Au 5d": 4, "the rest": 10}, "states_at_the_fermi_level_per_eV_per_atom_of_its_element": {"Mo 4d": 0.64, "Au 5d": 0.041, "Al 3p": 0.12}}, "structure": {"cell": {"a": 4.17, "c": 3.503}, "sites": [["Mo", "1a", 0, 0, 0], ["Au", "1c", 0.5, 0.5, 0], ["Al", "2e", 0, 0.5, 0.5]], "relaxed_in": "r²SCAN", "starting_structure": "a calculated one from the Alexandria database"}, "ground_state": {"method": "r²SCAN", "program": "our DFT code", "energy_above_hull_meV_per_atom": 58, "magnetic_order": "antiferromagnetic"}, "notes_on_the_results": {"notes": ["Within 1.5 eV of the Fermi level the density of states, per eV and atom and averaged over about 0.1 eV, is highest (0.65) at the lower end of that range. Within 1.5 eV of the Fermi level it is lowest (0.20) at +0.20 eV."]}, "run_times": {"this_property": ["Our DFT code, r²SCAN single point with density of states (8 atoms, 405 k-points, 2,560-point k-mesh for the density of states, spin-polarised): 17 s on 16 vCPUs (Intel Xeon)."]}}